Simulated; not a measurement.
{"formula": "SrAgF4", "space_group": "C2/m", "property": "magnetic ground state among collinear orders", "method": {"name": "r²SCAN", "program": "dft", "known_error": "On insulators without a U in our tests, it told rightly whether a magnet has a net moment or is an antiferromagnet in 124 of 135, missed measured ordered moments by 0.4 μB on average, and gave an order to 9 of 22 that really have none. Its competing phases and elements may have used any of our builds. Put on one zero, their energies agreed within 0.13 meV per atom in nine of ten, but about one magnetic run in fifty ended in another state."}, "notes": ["The moments are spins alone, and a site's is that within a sphere whose radius is about 0.4 of its atom's shortest bond."], "caution": "Some of these results are doubtful; see the notes after them.", "structure": {"cell": {"a": 5.868, "b": 5.796, "c": 5.549, "beta": 99.98}, "sites": [["Ag", "2a", 0, 0, 0], ["Sr", "2d", 0, 0.5, 0.5], ["F", "8j", 0.1891, 0.2379, 0.2428]], "relaxed_in": "r²SCAN", "starting_structure": "a calculated one from the Alexandria database"}, "values": {"magnetic_order": "antiferromagnetic", "kind_of_order_is_decided_in_this_method": true, "net_moment_μB_per_formula_unit": 0.0, "site_moments_μB": {"Ag": [0.58, -0.58], "F": [0.1, -0.1]}, "list_of_orders": [{"order": "the ground state's order (spins opposed in half of the Ag–Ag pairs at 4.12 Å and none at 5.55 Å)", "energy_meV_per_magnetic_atom": -0.8}, {"order": "spins opposed in half of the Ag–Ag pairs at 4.12 Å and all at 5.55 Å", "energy_meV_per_magnetic_atom": -0.7}, {"order": "spins opposed in none of the Ag–Ag pairs at 4.12 Å and all at 5.55 Å", "energy_meV_per_magnetic_atom": -0.5}, {"order": "parallel spins", "energy_meV_per_magnetic_atom": 0}, {"order": "spins opposed in all of the Ag–Ag pairs at 4.12 Å and none at 5.55 Å", "energy_meV_per_magnetic_atom": 1.4}]}, "ground_state": {"method": "r²SCAN", "program": "dft", "energy_above_hull_meV_per_atom": 26}, "notes_on_the_results": {"notes": ["By their coarse meshes of k-points, the list's energies can be several meV off.", "The crystal lies 26 meV per atom above another structure of this formula, one built by analogy with a form of SrCuF₄, in space group I4/mcm.", "Spins are opposed in half of the Ag–Ag pairs at 4.12 Å and in none at 5.55 Å. The spins form alternating (110) layers, 4.1 Å apart.", "This is the lowest state found from nine collinear starts. The list's distances and energies, per Ag, are from rougher runs with fewer k-points, on the structure relaxed from parallel spins. With the full k-points, and relaxed only where that promised a gain, this state lies 0.8 meV per Ag below parallel spins. Relaxing this order promised next to no gain, so its structure is the one to which the parallel start relaxed. The list leaves out further states, from +0.9 up.", "Without a U, the gap in r²SCAN of a compound with moments on an open d shell can be several times too narrow."]}}